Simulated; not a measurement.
{"formula": "Ba2GdRuO6", "space_group": "Fm-3m", "property": "refractive index and optical absorption", "method": {"name": "r²SCAN by independent particles, moved to HSE06's gap, without excitons, local fields, phonons or spin–orbit coupling", "program": "dft", "known_error": "We have no test on magnets, and in our tests on 54 other crystals with direct gaps over 1.2 eV, it missed the refractive index measured below the gap by 3% on average."}, "notes": ["The onsets share the error of HSE06's gap. In our one test on a magnet of a 4d or 5d metal HSE06's gap was about 2 eV wider than the measured one, and in 44 magnetic insulators of 3d metals it missed by 0.7 eV on average.", "The remaining notes are on the crystal's structure and ground state.", "r²SCAN can choose the wrong magnetic order, or give one to a crystal that really has none."], "caution": "Some of these results are doubtful; see the notes after them.", "structure": {"cell": {"a": 8.412}, "sites": [["Ba", "8c", 0.25, 0.25, 0.25], ["Gd", "4a", 0, 0, 0], ["Ru", "4b", 0.5, 0.5, 0.5], ["O", "24e", 0.2676, 0, 0]], "relaxed_in": "r²SCAN", "starting_structure": "a guess, made by putting other elements into another crystal's structure, and relaxing or resizing it with learned potentials"}, "values": {"refractive_index_at_long_wavelengths": 2.28, "electronic_permittivity": 5.18, "refractive_index_at_589_nm": 2.42, "abbe_number": null, "onset_of_direct_absorption_at_1_per_μm_eV": 2.96, "onset_above_band_gap_eV": 0.76, "onset_of_direct_absorption_at_10_per_μm_eV": 3.0, "direct_absorption_at_589_nm_per_μm": 0, "efficiency_of_an_ideal_solar_cell_0.5_μm_thick_by_direct_absorption_percent": 4.9}, "ground_state": {"method": "r²SCAN", "program": "dft", "energy_above_hull_meV_per_atom": 0, "magnetic_order": "antiferromagnetic"}, "notes_on_the_results": {"notes": ["Every transition is moved up by 1.26 eV, which makes the least direct gap 2.32 eV, as in HSE06. The band gap in HSE06 is 2.20 eV, and without phonons nothing is absorbed between the two.", "The transition across r²SCAN's least direct gap is weak: its Kane energy 2|p|²/m is 0.01 eV, as a mean over polarisations. That is summed over the 2 transitions within about 0.03 eV of the lowest. The first transition at that point whose mean Kane energy is 1 eV or more lies 0.78 eV higher.", "Direct absorption that is under 1 per μm, but can still matter in a thick piece, begins at the least direct gap of 2.32 eV.", "The polarisations' onsets lie close together: their spread, from where one reaches 1 per μm to where all do, is 0.03 eV.", "Up to 9 eV, the mean ε₂, smoothed by 0.1 eV, has peaks of 5.2 at 3.1 eV, 6.5 at 4.5 eV, 4.9 at 6.8 eV and 7.0 at 8.7 eV.", "The mean index rises by 0.1749 from 656 to 486 nm, for an Abbe number of 8.1, which doesn't count, since the crystal absorbs at or near those wavelengths.", "Sunlight (AM1.5G) offers 10.7 mA/cm² above the band gap of 2.20 eV, of which a film 500 nm thick on a mirror, with no reflection at its front, absorbs 2.9 by direct transitions. With only the radiative loss of a perfect absorber with that gap, a film's efficiency would be 4.9%. That is as uncertain as the absorption near the edge.", "The shift exceeds the gap that it corrects, so the strength of the absorption near the edge is uncertain. Where that absorption is strong, the index is uncertain too, even at long wavelengths. In a magnet one shift for all transitions is crude, and those within an ion's own shell, which colour many such crystals, are missing. Its magnetic order, with its orbitals, has less symmetry than the given structure, and so adds to any difference between polarisations. Domains, or warmth, would average that part out. r²SCAN misplaces the f levels of Gd, so the transitions from or to them are unreliable.", "The order of its spins splits polarisations that the given structure makes alike, so the spread of the onsets is unsure, and the birefringence may owe something to that order.", "The remaining notes are on the crystal's structure and ground state.", "Without a U, the gap in r²SCAN of a compound with moments on an open d shell can be several times too narrow.", "The ground state leaves out spin–orbit coupling, which is strong on Ru, and can change or remove the moments, and with them the order and any gap."]}, "run_times": {"this_property": ["HSE06 single point with band energies (20 atoms, 32 k-points, bands at 1 k-point, spin-polarised): 24 s on 16 vCPUs (AMD EPYC).", "r²SCAN single point with independent-particle optics (20 atoms, 150 k-points, 75-point k-mesh for the optics, 207 bands, k·p interpolation between the k-points, spin-polarised): 73 s on 16 vCPUs (Intel Xeon).", "r²SCAN single point with independent-particle optics (20 atoms, 150 k-points, 1 k-point for the optics, 81 empty bands, spin-polarised): 76 s on 16 vCPUs (Intel Xeon).", "Together these used 46 vCPU-minutes."]}}